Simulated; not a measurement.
{"formula": "VSe2", "space_group": "C2/m", "property": "relaxed structure and ground state", "method": {"name": "MS2", "program": "VASP 6.6.1", "in_general": "The crystal is relaxed with density functional theory in VASP, a plane-wave PAW code, using MS2, a meta-GGA functional, with spin. DFT starts from a learned potential's guess (PET-MAD or PET-OMat) where that lies near the starting structure, and from the starting structure too where the guess goes far. A few collinear magnetic orders are tried wherever a moment survives, and the relaxation keeps the starting symmetry unless such an order lowers it. All this is at 0 K, for perfectly ordered crystals, without zero-point energy, spin–orbit coupling, a Hubbard U or long-range dispersion forces. VASP gives the energies, forces and stresses, and our own optimiser moves the atoms and the cell, with the stress corrected for the finite cutoff. In our tests, runs on one structure settled in states up to 0.17 eV per atom apart, and volumes were up to 8% too small.", "caveats": ["The ground state's runs didn't search the filling of the open d or f shell, so a state of lower energy, perhaps with a gap, may have been missed.", "In our tests on magnetic metals, MS2's runs in VASP on one structure settled in states up to 0.17 eV per atom apart."]}, "caution": "Some of these results are doubtful; see the notes after them.", "structure": {"cell": {"a": 5.734, "b": 3.522, "c": 6.469, "beta": 90.18}, "sites": [["V", "2a", 0, 0, 0], ["Se", "4i", 0.3341, 0, 0.7622]], "relaxed_in": "MS2", "starting_structure": "a calculated one from the Materials Project", "before_relaxation": {"space_group": "P-3m1", "cell": {"a": 3.426, "c": 6.35}, "sites": [["V", "1a", 0, 0, 0], ["Se", "2d", "1/3", "2/3", 0.2413]]}}, "values": {"volume_Å3_per_atom": 21.77, "density_g_per_cm3": 5.31, "formation_energy_eV_per_atom": -0.768, "band_gap_eV": 0.0, "magnetic_order": "ferromagnetic", "net_spin_moment_μB_per_formula_unit": 1.13, "largest_atomic_spin_moment_μB": 1.24}, "notes_on_the_results": {"notes": ["Relaxed VSe₂: space group C2/m, 3 atoms in the primitive cell, 21.77 Å³ per atom, 5.31 g/cm³", "The crystal began in space group P-3m1 with 3 atoms in the primitive cell, and lost some of that symmetry.", "Neighbours: V has 6 Se (2 at 2.46 and 4 at 2.52 Å) [VSe₆ octahedron, angles 85 to 95°]. Se has 3 V (1 at 2.46 and 2 at 2.52 Å). The shortest V–V distance is 3.36 Å.", "The strongest bonds, judged by their lengths, form layers, and the shortest contact between those is Se–Se at 3.89 Å.", "DFT ends in this structure both from the starting structure and from a learned potential's guess.", "Formation energy: −0.768 eV per atom, from bcc V (space group Im-3m) and trigonal Se (space group P3_121).", "Magnetism: undecided, since an order that lay near or below parallel spins in rougher runs has no final run on this structure. The results here are for the lowest that has one, which is ferromagnetic, with a net moment of 1.13 μB per formula unit (μ₀M = 0.201 T). The moments within atomic spheres, whose radii are about 0.4 of each atom's shortest bond and so grow with it, are V 1.24, Se −0.12 μB.", "This is the lowest state found from nine collinear starts. On the structure to which parallel spins first relaxed, rougher runs with fewer k-points give the states these energies in meV per V, by the share of V–V pairs that are opposed: parallel, 0; none at 3.40 Å, none at 5.88 Å and all at 6.46 Å, +2.2; 2/3 at 3.40 Å, 1/3 at 5.88 Å and all at 6.46 Å, +5.7; 2/3 at 3.40 Å, 1/3 at 5.88 Å and none at 6.46 Å, +5.7. With each relaxed and with the full k-points, the best other state (2/3 at 3.40 Å, 2/3 at 5.88 Å and none at 6.46 Å) lies 41 meV per V higher. The list leaves out further states, from +6.0 up.", "Parallel spins gain 40 meV per V by a distortion that changes the crystal's symmetry, to which an opposed order led.", "Another order, which lay 2.2 meV per V above parallel spins in the rougher runs, has no final run on this state's structure. So their lead may be smaller, and none is counted.", "Band gap (MS2): none, so it is a metal. Its electrons could fill whole bands, but these overlap the next by at least 1.24 eV. The density of states at the Fermi level, averaged over about 0.1 eV, is 0.20 per eV per atom. Its spin polarisation is 48%, in favour of the majority spin."], "on_the_method": {"caveats": ["Another order, which lay 2.2 meV per V above parallel spins in the rougher runs, has no final run on this state's structure. So their lead may be smaller, and none is counted."]}}, "run_times": {"this_calculation": ["VASP, MS2 single point, 9 runs (light settings): from 63 s (3 atoms, 72 k-points, spin-polarised) to 25 min (3 atoms, 81 k-points, spin-polarised) on 4 vCPUs, summing to 77 min.", "VASP, MS2 single point, 6 runs (spin-polarised): from 8.0 min to 30 min (both of those: 12 atoms, 144 k-points, light settings) on 16 vCPUs, summing to 90 min.", "The learned potential PET-OMat, finite-difference Hessian to precondition DFT's relaxation, 13 runs: from 8 s (3 atoms) to 12 s (12 atoms) on 4 vCPUs, summing to 2.2 min.", "VASP, MS2 relaxation, 9 runs (spin-polarised): from 3.4 min (3 atoms, 375 k-points, 3 steps) to 1.9 h (12 atoms, 90 k-points, 6 steps) on 16 vCPUs, summing to 4.3 h.", "VASP, MS2 relaxation, 4 runs (spin-polarised): from 24 min (6 atoms, 1,152 k-points, 3 steps) to 5.4 h (12 atoms, 576 k-points, 3 steps) on 32 vCPUs (AMD EPYC), summing to 7.2 h.", "VASP, MS2 single point with band energies (3 atoms, 1,792 k-points, bands at 435 k-points, spin-polarised): 16 min on 16 vCPUs (Intel Xeon).", "Together these used 334 vCPU-hours."]}}